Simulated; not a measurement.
{"formula": "Na4SnSe4", "space_group": "P-42_1c", "property": "Bader charges", "method": {"name": "r²SCAN+rVV10, with Bader's analysis of the density", "program": "our DFT code", "known_error": "In our tests on over 100 crystals, our DFT code's and VASP's mean charges of an element differed by 0.01 e in the median, and by about 0.3 e at most, in perchlorates, where our DFT code's match a calculation with all the electrons."}, "notes": ["A Bader charge is not an oxidation state: in a salt it's usually smaller, and in an alloy it also counts how the atoms share the space.", "Our own script averages the atoms' charges, and gives any maximum of the density on a bond between two like atoms of a non-metal or metalloid to those atoms.", "The values leave out spin–orbit coupling.", "The remaining notes are on the crystal's structure and ground state.", "The gap in r²SCAN+rVV10 is typically 20 to 30% too narrow, by our tests."], "structure": {"cell": {"a": 8.089, "c": 7.264}, "sites": [["Na", "8e", 0.0917, 0.3042, 0.4713], ["Sn", "2a", 0, 0, 0], ["Se", "8e", 0.0983, 0.7565, 0.8083]], "relaxed_in": "r²SCAN+rVV10", "starting_structure": "a calculated one from the Materials Project"}, "values": {"mean_charges_e": {"Na": 0.85, "Sn": 1.28, "Se": -1.17}, "mean_basin_volumes_Å3": {"Na": 10.4, "Sn": 20.7, "Se": 43.8}}, "ground_state": {"method": "r²SCAN+rVV10", "program": "our DFT code", "energy_above_hull_meV_per_atom": 0, "magnetic_order": "none"}, "run_times": {"this_property": ["Our DFT code, r²SCAN+rVV10 single point with Bader charges (18 atoms, 5×5×5 k-mesh): 20 s on 16 vCPUs (AMD EPYC)."]}}